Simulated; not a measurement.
{"fragment": "Rh(PF3)", "formula": "RhPF3", "face": "Rh(100)", "about": "Part of a network of reactions for the thermal atomic layer deposition of Rh on itself. The slab was cut from the crystal at rev-vdW-DF2's lattice (a = 3.811 Å), and is 7.6 Å thick, with its lowest 60% of atoms held. In rev-vdW-DF2 its surface energy is 14% above that of the lowest face that was tried, (111). In rev-vdW-DF2's tests of this slab with Cl, CO and an adatom, a finer k-mesh than the energies' moved an energy of adsorption by up to 0.01 eV (0.6%), a wider cell (where the site was the same) by 0.007 eV (0.4%), and more held layers by 0.02 eV (1.1%), where the percentages are of those energies' mean size.", "method": "Plane-wave PAW DFT. rev-vdW-DF2 made the structures and vibrations, from starts that learned potentials proposed, and r²SCAN+rVV10, optB88-vdW and RPBE are single points on those structures. optB88-vdW is close kin to rev-vdW-DF2, so their agreement shows little, and RPBE has no dispersion, so it binds large fragments too weakly. A star marks what is adsorbed. Each fragment is alone in its cell on a clean face, where a film that grows is crowded and rough. Energies are electronic, with no zero-point energy unless they say so. The slab is Rh80, with its lowest 48 atoms held, in a cell of 1.16 nm² by 25 Å, with a dipole correction. Its k-mesh is 2×2 shifted for structures and 3×3 for energies, which are extrapolated from a Gaussian smearing of 0.2 eV. Each energy had a search for lower electronic states. rev-vdW-DF2's also tested for a magnet, and the other methods have spin only where it found one. Free molecules and solids were relaxed in rev-vdW-DF2 too, in cells and meshes of their own, and each method has one cutoff for them and the slab. Atoms count as bonded within 1.22 times the sum of their covalent radii plus 0.1 Å, and hollows of different stacking aren't told apart. Wavenumbers are with the slab held still, so by the reduced mass the stretch of a bond to one of its atoms is too low, by up to about half where that atom is much the lighter.", "search": "The learned potential PET-MAD relaxed 112 starts, which were made by docking it at random sites. It then tried 96 changes to the lowest. Another learned potential relaxed 144 more starts. DFT relaxed 6 of the proposed structures.", "known_errors": ["Against 9 binding energies of H, O and small molecules on Ru, Rh and Ir, derived from measurements, the mean absolute error was 0.33 eV (29% of the mean size) in rev-vdW-DF2, 0.49 (43%) in r²SCAN+rVV10, 0.33 (29%) in optB88-vdW and 0.29 (25%) in RPBE. In rev-vdW-DF2, all of them were too strong. RPBE's error is mostly that of NH₃ and two alkanes, which it binds too weakly or not at all. In rev-vdW-DF2, 7 differences between them of over 0.2 eV (0.61 on average) were 25% off, and 100% had the right sign. So rev-vdW-DF2 missed our pass mark (0.2 eV and 25%, with differences under 50% off and 85% right in sign). Trends between faces are barely tested. No measured case had a halogen, a precursor or a large ligand, or was on Mo or a compound.", "In all 26 whole reactions that were checked against tabulated enthalpies (of metal halides, carbonyls and RuO₄), all four methods put the way from the gaseous precursor to the film too far uphill, by a mean 1.6 to 1.9 eV a molecule (47% to 57% of the mean size). Their spread doesn't show this error, and how it's shared among the steps is unknown.", "A random 75 early fragments were searched again, about three times as hard and from another seed. In rev-vdW-DF2 that found a state over 0.1 eV lower (3% of a mean formation energy) in 6 of them, by at most 0.8 eV. The larger ones among them had had about 50 to 65 starts on PET-MAD, where later ones have 112."], "first_starts_that_became_something_else_on_PET-MAD": {"Rh(PF2)* + F*": 31, "Rh* + PF2* + F*": 3, "Rh* + PF3*": 1, "Rh(PF2)F*": 1}, "formation_energy_eV": {"reaction": "Rh(solid) + 3 HF(g) + PH3(g) → Rh(PF3)* + 3 H2(g)", "rev-vdW-DF2": -2.3, "r²SCAN+rVV10": -2.8, "optB88-vdW": -2.47, "RPBE": -1.29, "range": "1.51 eV, 68% of their mean size (0.50 eV without RPBE)", "signs": "agree"}, "in_rev-vdW-DF2": {"bonded": "Rh to 4 Rh; P to 2 Rh", "bonds_to_the_slab_Å": {"Rh1–Rh(s)": [2.49, 2.53, 2.55, 2.57], "P3–Rh(s)": [2.27, 2.37]}, "own_bonds_Å": {"F2–P3": 1.6, "P3–F4": 1.59, "Rh1–F5": 2.39, "P3–F5": 1.7}, "bader_charge_e": -0.03, "bader_charges_e": {"Rh1": 0.12, "F2": -0.8, "P3": 2.2, "F4": -0.8, "F5": -0.76}, "work_function_eV": {"clean": 5.37, "with_it": 5.43}, "d_band_centre_of_the_bonded_atoms_when_clean_eV": -1.69, "largest_move_of_a_slab_atom_Å": 0.17, "wavenumbers_cm-1": "39 48 90 110 132 165 177 182 202 312 356 478 530 754 788", "poses_and_their_eV_above_it_on_the_structures_mesh": [["Rh to 4 Rh; P to 2 Rh", 0.0], ["Rh to 4 Rh; P to 1 Rh", 0.11], ["Rh to 4 Rh", 0.13], ["Rh to 4 Rh", 0.17]], "structure_Å": "Rh1 0.00 0.00 1.70; F2 -3.64 -0.36 2.79; P3 -2.79 -1.46 2.00; F4 -3.25 -2.76 2.78; F5 -1.52 -1.20 3.10; Rh(s) -1.46 -1.43 0.15; Rh(s) -1.41 1.34 0.05; Rh(s) 1.29 -1.40 0.04; Rh(s) 1.31 1.33 0.05; Rh(s) -4.12 -1.41 0.04"}, "notes_on_the_results": {"doubts": ["It has a ligand that touches its Rh only by another atom than the usual P, which is 3.16 Å away."]}, "run_times": ["a search for a fragment's poses with the learned potential PET-MAD (85 atoms): 690 s on 16 vCPUs (AMD EPYC).", "relaxations with a learned potential, and not DFT (85 atoms): 22 s on one shared H100.", "rev-vdW-DF2 relaxation of a slab, 7 runs (80 to 85 atoms): 67 to 422 s each on 16 vCPUs (AMD EPYC, Intel Xeon).", "rev-vdW-DF2 single point on a slab, with a search for lower electronic states, 3 runs (80 to 85 atoms): 36 to 585 s each on 16 vCPUs (AMD EPYC).", "r²SCAN+rVV10 single point on a slab, with a search for lower electronic states, 2 runs (80 to 85 atoms): 157 to 563 s each on 16 vCPUs (AMD EPYC, Intel Xeon).", "optB88-vdW single point on a slab, with a search for lower electronic states, 2 runs (80 to 85 atoms): 110 to 129 s each on 16 vCPUs (AMD EPYC, Intel Xeon).", "RPBE single point on a slab, with a search for lower electronic states, 2 runs (80 to 85 atoms): 65 to 153 s each on 16 vCPUs (Intel Xeon).", "rev-vdW-DF2 force constants of an adsorbate by finite differences in the DFT code (85 atoms): 473 s on 16 vCPUs (AMD EPYC)."]}